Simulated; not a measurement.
{"formula": "Sr3Te2Se", "space_group": "Immm", "property": "lattice thermal conductivity", "of": {"temperature_K": 300}, "method": {"name": "the phonons' Boltzmann equation with three-phonon, four-phonon and isotope scattering, and wave-like tunnelling between branches, on forces from r²SCAN+rVV10", "program": "The DFT code, phono3py 4.13 and FourPhonon 1.3, with our own scripts for the force constants", "known_error": "In our test of r²SCAN near 300 K on 44 crystals that are bonded in three dimensions, it lay typically 13% above single crystals' measured values and 50% above polycrystals', and one in ten was off by a factor of 2."}, "notes": ["Te and Se are ordered here on sites with like surroundings, over which a real sample may mix them at random. The conductivity is the ordered model's. Scattering by disorder is left out, so the disordered alloy's may be several times lower, above all where it mixes unlike masses.", "The conductivity is a mean over directions, for the perfect lattice as it is at 0 K, whether or not that survives to this temperature.", "The force constants were fitted to the forces in 156 randomly displaced supercells, with Born charges found by perturbation theory with r²SCAN.", "The strongest bonds set the cubic forces' share, which says little of a loosely held atom.", "The carriers' medians are weighted by the heat that each mode carries, and that of the free path needn't be the product of the other two. These medians follow whichever modes still carry the heat, so more scattering can raise them.", "Branches are counted from the lowest at each wavevector.", "The phonons' mesh has 2,210 wavevectors, and a listed mode's share of the heat is that of all its equivalent wavevectors together. The modes nearest Γ also stand for the longer waves that the mesh misses, so their shares, and those of the lowest frequencies, depend on the mesh.", "Tunnelling between branches is in the conductivity, and is left out of the shares of the heat and of the medians.", "An element's sites are numbered in the order in which the structure lists them.", "Wavevectors q are in the reciprocal axes of the conventional cell.", "The values leave out spin–orbit coupling.", "The remaining notes are on the crystal's structure and ground state.", "The gap in r²SCAN+rVV10 is typically 20 to 30% too narrow, by our tests.", "With spin–orbit coupling a gap in r²SCAN+rVV10 is usually too narrow, so it needn't be nearer the real one than the gap without."], "values": {"conductivity_W_per_m_K": 6.2, "conductivity_by_axis_W_per_m_K": {"a": 6.0, "b": 6.8, "c": 5.7}, "isotopically_pure_conductivity_W_per_m_K": 6.3, "conductivity_in_100_nm_grains_W_per_m_K": 4.1, "conductivity_by_axis_within_one_100_nm_grain_W_per_m_K": {"a": 4.1, "b": 4.6, "c": 3.6}, "frequency_below_which_heat_is_carried_in_100_nm_grains_cm-1": {"50%": 63, "90%": 107}, "percent_of_heat_by_the_lowest_three_branches_in_100_nm_grains": 54, "lattice_thermal_diffusivity_mm2_per_s": 5.3, "isochoric_heat_capacity_MJ_per_m3_K": 1.16, "heat_carriers": {"median_free_path_nm": 31, "median_speed_km_per_s": 1.9, "median_lifetime_ps": 15, "percent_of_heat_capacity_that_carries_half_the_heat": 4.9}, "frequency_below_which_heat_is_carried_cm-1": {"50%": 53, "90%": 99}, "percent_of_heat_by_frequency_cm-1": {"0 to 20": 17, "20 to 40": 18, "40 to 60": 24, "60 to 80": 20, "80 to 100": 11, "100 to 120": 5, "over 120": 4}, "percent_of_heat_by_branch": {"1": 32, "2": 18, "3": 15, "4": 7, "5": 5, "6": 5, "7 to 18": 16}, "modes_that_carry_the_most_heat": [{"branch": 1, "at": "q = (1/17, 1/13, 1/5)", "equivalent_wavevectors": 8, "frequency_cm-1": 15, "speed_km_per_s": 1.9, "lifetime_ps": 300, "percent_of_heat": 2.0}, {"branch": 1, "at": "q = (1/17, 0, 0)", "equivalent_wavevectors": 2, "frequency_cm-1": 8, "speed_km_per_s": 1.9, "lifetime_ps": 850, "percent_of_heat": 1.7}, {"branch": 1, "at": "q = (0, 1/13, 0)", "equivalent_wavevectors": 2, "frequency_cm-1": 8, "speed_km_per_s": 1.9, "lifetime_ps": 930, "percent_of_heat": 1.7}, {"branch": 2, "at": "q = (0, 1/13, 0)", "equivalent_wavevectors": 2, "frequency_cm-1": 8, "speed_km_per_s": 1.9, "lifetime_ps": 930, "percent_of_heat": 1.7}, {"branch": 1, "at": "q = (0, 0, 1/5)", "equivalent_wavevectors": 2, "frequency_cm-1": 9, "speed_km_per_s": 1.9, "lifetime_ps": 650, "percent_of_heat": 1.5}, {"branch": 2, "at": "q = (1/17, 0, 1/5)", "equivalent_wavevectors": 4, "frequency_cm-1": 13, "speed_km_per_s": 2.0, "lifetime_ps": 390, "percent_of_heat": 1.5}, {"branch": 1, "at": "q = (1/17, 0, 1/5)", "equivalent_wavevectors": 4, "frequency_cm-1": 12, "speed_km_per_s": 1.9, "lifetime_ps": 400, "percent_of_heat": 1.4}, {"branch": 1, "at": "q = (1/17, 2/13, 1/5)", "equivalent_wavevectors": 8, "frequency_cm-1": 20, "speed_km_per_s": 1.9, "lifetime_ps": 190, "percent_of_heat": 1.0}], "heat_capacity_weighted_anharmonic_linewidth_percent_of_frequency": 1.0, "cubic_forces_at_classical_thermal_displacements_percent_of_harmonic": 18, "four_phonon_percent_of_heat_carrying_phonons_scattering": 15, "tunnelling_percent_of_conductivity": 2}, "structure": {"cell": {"a": 4.601, "b": 6.546, "c": 13.867}, "sites": [["Sr", "2a", 0, 0, 0], ["Sr", "4i", 0, 0, 0.3438], ["Te", "4j", 0.5, 0, 0.1691], ["Se", "2d", 0.5, 0, 0.5]], "relaxed_in": "r²SCAN+rVV10", "starting_structure": "a calculated one from the Alexandria database"}, "ground_state": {"method": "r²SCAN+rVV10", "program": "dft", "energy_above_hull_meV_per_atom": 20, "magnetic_order": "none"}, "notes_on_the_results": {"notes": ["The conductivity would be 26% higher without four-phonon scattering, and 1% lower in the relaxation-time approximation.", "Our own correction for the longest sound waves, which phono3py's mesh samples poorly, gives 6% of the conductivity.", "The grains' walls are taken to scatter every phonon. The conductivity in grains includes 0.15 W/(m K) of tunnelling, which was calculated again with the walls' scattering added to the modes' widths. The values by axis within one grain include tunnelling.", "By the fitted force constants, the lowest optical mode at Γ is 67 cm⁻¹, moving the atoms mostly along b, with 60% of its kinetic energy on Te and 40% on Sr (40% on Sr2); and the lowest mode of the waves that double the cell, at the zone-boundary point q = (0, 0, 1), is 43 cm⁻¹, moving the atoms mostly along b, with 62% of its kinetic energy on Te and 38% on Sr (38% on Sr2). A mode can be low because its atoms are heavy, so these shares needn't show which atom is held most loosely.", "A separate calculation of its harmonic spectrum, by frozen waves, found no imaginary mode at its own wavevectors."]}, "run_times": {"this_property": ["Drawing of randomly displaced supercells: 1 s on 4 vCPUs (AMD EPYC).", "r²SCAN+rVV10 single point, 64 runs: from 7 s (30 atoms, 2×2×2 k-mesh) to 26 s (30 atoms, 6 k-points) on 16 vCPUs, summing to 14 min.", "r²SCAN+rVV10 single point, 96 runs: from 10 s (18 atoms, 2×2×2 k-mesh) to 49 s (24 atoms, 2×2×2 k-mesh) on 4 vCPUs (Intel Xeon), summing to 40 min.", "r²SCAN DFPT permittivity and Born charges with their ground state (6 atoms, 64 k-points, further k-points of its own for the field's response): 88 s on 4 vCPUs (Intel Xeon).", "phono3py and FourPhonon, phonon Boltzmann transport with three-phonon scattering and randomly sampled four-phonon processes, after a fit of force constants to given forces (6 atoms, 2,210 three-phonon q-points): 6.9 min on 16 vCPUs (AMD EPYC).", "Together these used 8.5 vCPU-hours."]}}